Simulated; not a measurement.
{"formula": "Ce5Ir4", "space_group": "Pnma", "property": "a calculation that gave no result", "of": {"calculation": "magnetocrystalline anisotropy", "settings": {"functional": "r2SCAN", "self-consistent": false}}, "method": {"name": "magnetocrystalline anisotropy, for the crystal as relaxed in r²SCAN", "program": "dft"}, "notes": ["The remaining notes are on the crystal's structure and ground state.", "r²SCAN leaves the 4f electron of trivalent Ce at the Fermi level, which can make an insulator a metal. A partly filled 4f shell has several states in r²SCAN, and a calculation can end in one that is up to 0.1 eV per atom above the lowest.", "r²SCAN can give a metal moments that are too large, or that the real one lacks, and can choose the wrong order."], "caution": "The crystal's structure or ground state is in some doubt; see the notes after the results.", "structure": {"cell": {"a": 7.399, "b": 14.782, "c": 7.586}, "sites": [["Ce", "4c", 0.1876, 0.25, 0.0242], ["Ce", "8d", 0.0076, 0.5927, 0.6779], ["Ce", "8d", 0.1547, 0.6208, 0.1653], ["Ir", "4c", 0.0461, 0.25, 0.6297], ["Ir", "4c", 0.3084, 0.25, 0.3682], ["Ir", "8d", 0.1877, 0.0369, 0.9578]], "relaxed_in": "r²SCAN", "starting_structure": "a measured one from the Crystallography Open Database"}, "ground_state": {"method": "r²SCAN", "program": "dft", "energy_above_hull_meV_per_atom": 9, "magnetic_order": "ferromagnetic", "kind_of_order_is_decided_in_this_method": false}, "notes_on_the_results": {"notes": ["The anisotropy is not settled, since the spins' response to spin–orbit coupling could not be solved.", "The remaining notes are on the crystal's structure and ground state.", "The magnetic order is undecided, since the lowest states are too close to rank with confidence."]}, "run_times": {"this_calculation": ["r²SCAN single point with force-theorem magnetic anisotropy, with its SCF unconverged (36 atoms, 75 k-points, spin-polarised): 19 min on 16 vCPUs (Intel Xeon).", "r²SCAN single point with force-theorem magnetic anisotropy, stopped by an error (36 atoms, 75 k-points, spin-polarised): 46 min on 32 vCPUs (Intel Xeon).", "Together these used 30 vCPU-hours."]}}